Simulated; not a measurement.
{"formula": "Sr2PtIrO6", "space_group": "C2/m", "property": "magnetocrystalline anisotropy and orbital moments", "method": {"name": "r²SCAN with spin–orbit coupling, in the projected form, by second variation, without the spins' canting", "program": "dft", "known_error": "Our tests hardly cover such a crystal, and so don't give its error. r²SCAN has no unique form for spins that can tilt. On 60 random magnets with small cells, in the DFT code but with older PAW data and coarser k-meshes, the spin–orbit part in its multicollinear form, which we trust less, differed from the projected form's by a median of 21%, and had the other sign for 6."}, "notes": ["In the calculated order, spins are opposed in all of the Ir–Ir pairs at 4.96 Å and in none at 5.38 Å. The real crystal's pattern can be another.", "With so heavy an element, second variation can be a third off a self-consistent result.", "With 4d and 5d ions we have set three insulators against measurements, whose sizes are uncertain by a factor of two or three. For SrRu₂O₆ and NaOsO₃ r²SCAN gave the measured easy axis, but a smaller size, by up to about five times, or fifteen with canting left out. For (NH₄)₂ReF₆, with rubidium standing in for its ammonium, it gave about twice the size that a powder's susceptibility suggests, and the other sign.", "The anisotropy is for 0 K, and includes the dipolar energy. We haven't tested the orbital moments against measurements.", "An element's sites are numbered as they come in the structure.", "The remaining notes are on the crystal's structure and ground state.", "The ground state's two gaps alone don't show whether spin–orbit coupling has inverted the bands.", "With spin–orbit coupling a gap in r²SCAN is usually too narrow, unless the bands are inverted, so it needn't be nearer the real one than the gap without.", "The magnetic orders were compared without spin–orbit coupling, which is strong on Ir, and can change which is lowest.", "r²SCAN can choose the wrong magnetic order, or give one to a crystal that really has none."], "caution": "The crystal's structure or ground state is in some doubt; see the notes after the results.", "values": {"anisotropy_constant_MJ_per_m3": 2.99, "anisotropy_energy_meV_per_magnetic_atom": 2.5, "easy_axis": "[1 0 −0.59]", "hard_axis": "[104]", "direction_is_clear_of_the_known_error": null, "orbital_moments_μB": {"spins along [1 0 −0.59]": {"Ir": 0.067, "O1": 0.013, "O2": 0.012}, "spins along b": {"Ir": 0.032, "O1": 0.031, "O2": 0.008}}}, "structure": {"cell": {"a": 10.709, "b": 5.384, "c": 4.956, "beta": 108.01}, "sites": [["Sr", "4i", 0.2282, 0, 0.713], ["Pt", "2a", 0, 0, 0], ["Ir", "2d", 0, 0.5, 0.5], ["O", "4i", 0.3302, 0, 0.2305], ["O", "8j", 0.0747, 0.2473, 0.3046]], "relaxed_in": "r²SCAN", "starting_structure": "a calculated one from the Alexandria database"}, "ground_state": {"method": "r²SCAN", "program": "dft", "energy_above_hull_meV_per_atom": 35, "magnetic_order": "antiferromagnetic"}, "notes_on_the_results": {"notes": ["These values may be far off, even in sign, since it is an insulator whose Ir has a d orbital of the minority spin that is 65% full.", "Spin–orbit coupling is added to the collinear state by second variation. In r²SCAN the spin moments within atomic spheres are Ir ±0.97, O1 ±0.31, O2 ±0.09 μB. The magnetic atoms are taken to be those of Ir. Without spin–orbit coupling, and on a rough k-mesh, the gap is about 0.4 eV.", "The easiest direction comes out as [1 0 −0.59]. Spins along b cost 2.54 meV per magnetic atom more, and along [104], the hardest, 15.06. The barrier between the first two is K = 2.99 MJ/m³, to within about 0.03 from the k-points and their smearing.", "In meV per magnetic atom, the energy along b less that along [1 0 −0.59] is made of +2.54 from spin–orbit coupling in second variation and +0.00 from the dipolar fields between the atoms (without a sample's shape). Half the change in each element's spin–orbit energy is Sr +0.03, Pt +3.28, Ir +2.23, O −0.10. That splits what two elements cause together equally between them, and would add up to the first part if second order were exact. Here the shares add up to +5.45, which is far from it, so they are at best a rough guide to which element causes the anisotropy.", "Orbital moments are means over a site's atoms, projected on orthogonalised (Löwdin) atomic orbitals, in second variation, and positive where parallel to the atom's spin.", "The dipolar part is summed over the spin density of the run without spin–orbit coupling. It leaves out each atom's field on itself, taking an atom to be all the points that lie nearest to it. With touching spheres as the atoms, it would be −0.01 meV per magnetic atom, in place of +0.00.", "In its projected form, r²SCAN sees the spin density only along the direction that is being tested, so a tilt of the spins away from that direction has no exchange field. Symmetry lets the spins cant when they lie along some of these directions. The projected form leaves out the energy of that canting, which can exceed the whole anisotropy, and reverse its sign. Second variation in the multicollinear form, which includes canting but can also give an ion a false anisotropy, above all one of spin ½, would make the whole energy along b less that along [1 0 −0.59] +1.28 meV per magnetic atom, in place of +2.54.", "By the DFT code's own check, second variation's spin–orbit part may be off even in sign, through terms of higher order in the coupling or too coarse a k-mesh.", "The finest k-mesh has 1,620 points, with a smearing of 0.05 eV. The directions are compared by their free energies at that smearing. The PAW data and the cutoff, of 627 eV, are the defaults of the DFT code.", "The remaining notes are on the crystal's structure and ground state.", "Without a U, the gap in r²SCAN of a compound with moments on an open d shell can be several times too narrow."]}, "run_times": {"this_property": ["r²SCAN single point (20 atoms, 60 k-points, spin-polarised): 46 s on 4 vCPUs (Intel Xeon).", "NumPy and SciPy, dipolar sum over the spin density: 21 s on 4 vCPUs (Intel Xeon).", "r²SCAN single point with force-theorem magnetic anisotropy, continued from the converged state, 3 runs (20 atoms, 60 k-points, spin-polarised): from 6.9 min (480-point k-mesh for the non-self-consistent bands) to 16 min (1,620-point k-mesh for the non-self-consistent bands) on 4 vCPUs (Intel Xeon), summing to 33 min.", "Together these used 2.2 vCPU-hours."]}}